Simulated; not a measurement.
{"formula": "NaYTe4O10", "space_group": "P4_2/nbc", "property": "an insulator's optical gap, which is its quasiparticle gap less the exciton's binding", "method": {"name": "G₀W₀ with the Bethe–Salpeter equation, starting from the crystal as relaxed in r²SCAN", "program": "dft", "as_run": ["Optical gap by G₀W₀ and the Bethe–Salpeter equation, in the DFT code, from r²SCAN's states on its structure from r²SCAN. Spin–orbit coupling, phonons and the ions' screening are left out."], "by_quantity": ["optical gap: G₀W₀ and the Bethe–Salpeter equation, for the lowest exciton, which may be dark or indirect"], "in_general": "The lowest singlet exciton's binding energy is taken off G₀W₀'s gap from r²SCAN, which copper can make 1 eV too low. Spin–orbit coupling, phonons and the ions' screening are left out. The result missed 45 measured optical gaps above 3 eV by 0.4 eV on average, against HSE06's 0.8. It was 0.3 eV too high in d⁰ and f⁰ oxides under 5 eV, probably partly because our basis is incomplete, and averaged 0.3 too low above 5 eV. The DFT code calculates the quasiparticle levels and solves the equation. Our own scripts extrapolate both in k-points and basis, subtract the binding from the gap, and use the Wannier–Mott formula for an exciton that is too wide.", "caveats": ["No parameter was fitted to measurement, but r²SCAN is G₀W₀'s usual start here because it came nearest to measured gaps in tests, which may have included this crystal."]}, "notes": ["Optical gap by G₀W₀ and the Bethe–Salpeter equation, in the DFT code, from r²SCAN's states on its structure from r²SCAN. Spin–orbit coupling, phonons and the ions' screening are left out."], "values": {"optical_gap_by_G₀W₀_and_the_Bethe–Salpeter_equation_in_eV": 4.67, "energy_of_the_lowest_direct_exciton_by_G₀W₀_and_the_Bethe–Salpeter_equation_in_eV": 4.67, "excess_of_the_least_direct_gap_over_the_band_gap_by_G₀W₀_before_the_exciton_in_eV": 0, "binding_energy_of_the_exciton_that_the_optical_gap_counts_in_eV": 0.68, "band_gap_by_G₀W₀_before_the_exciton_in_eV": 5.35, "is_found_to_have_a_dark_or_weak_lowest_exciton_with_no_bright_line_within_0.4_eV_(counted_as_no_if_its_brightness_isn't_calculated)": false}, "structure": {"origin_choice": 2, "cell": {"a": 8.987, "c": 13.429}, "sites": [["Na", "4c", 0.25, 0.25, 0.25], ["Y", "4a", 0.25, 0.25, 0], ["Te", "16k", 0.0343, 0.5574, 0.1208], ["O", "8j", 0.5473, 0.5473, 0.25], ["O", "16k", 0.0299, 0.1245, 0.9477], ["O", "16k", 0.0936, 0.1695, 0.3716]], "relaxed_in": "r²SCAN", "starting_structure": "a measured one from the Crystallography Open Database"}, "notes_on_the_results": {"notes": ["Band gap by G₀W₀: 5.35 eV, direct, at Γ. Other k-points, in another valley or along a flat band, lie so near an edge in energy that whether the gap is direct is too close to tell. Taken at face value, the valence band is 0.02 eV lower at a point near k = (0.2, 0, 0.5) than at Γ. Here k is in the reciprocal axes of the conventional cell.", "On r²SCAN's bands, all moved by one shift, the equation binds the lowest singlet exciton by 0.70 eV below the least direct gap, with an electronic permittivity of 3.36 in the random-phase approximation, after numerical corrections to the 0.66 and 0.62 eV that meshes of 8 and 27 k-points give. On G₀W₀'s own levels, by a run on a coarse mesh, that becomes 0.68 eV.", "The lowest singlet (2 states alike) is dark, with an oscillator strength under 0.0001 per nm³. It sets the optical gap all the same, since it can still absorb a little, by itself or with a phonon. Where the first bright line lies isn't settled.", "Optical gap: 4.67 eV, with a numerical error of about 0.08 eV.", "Spin–orbit coupling narrows r²SCAN's gap by 0.04 eV, which isn't included."], "on_the_method": {"uncertainty_of_the_calculation": {"optical gap": "0.08 eV"}}}, "run_times": {"this_calculation": ["G₀W₀@r²SCAN quasiparticle energies with their ground state, 4 runs (64 atoms): from 1.7 min (4 k-points, 2,751 bands, 100 eV screening cutoff) to 8.3 min (1 k-point, 10,614 bands, 260 eV screening cutoff) on 60 vCPUs (AMD EPYC), summing to 17 min.", "G₀W₀@r²SCAN quasiparticle energies with their ground state, 2 runs (64 atoms, 1 k-point): 40 s (2,751 bands, 100 eV screening cutoff) and 79 s (2,938 bands, 105 eV screening cutoff) on 16 vCPUs (AMD EPYC).", "r²SCAN single point with band energies (64 atoms, 8 k-points, bands at 1 k-point): 29 s on 4 vCPUs (AMD EPYC).", "r²SCAN single point with band energies, 3 runs (64 atoms): from 10 s (8 k-points, bands at 2 k-points) to 3.1 min (36 k-points, bands at 6 k-points) on 16 vCPUs, summing to 4.8 min.", "r²SCAN DFPT permittivity and Born charges with their ground state (64 atoms, 18 k-points, 4×4×4 k-mesh for the field's response in a reduced basis): 9.0 min on 16 vCPUs (AMD EPYC).", "BSE@r²SCAN singlet and triplet excitons with their ground state and RPA screening, 2 runs (64 atoms, 8 k-points, 70 valence and 12 conduction bands, 871 empty bands in the screening, 50 eV screening cutoff): 13 to 29 min each on 16 vCPUs.", "BSE@r²SCAN singlet and triplet excitons with their ground state and RPA screening, 2 runs (64 atoms): 34 min (3×3×3 k-mesh, 70 valence and 12 conduction bands, 871 empty bands in the screening, 50 eV screening cutoff) and 65 min (8 k-points, 80 valence and 30 conduction bands, 2,842 empty bands in the screening, 110 eV screening cutoff) on 32 vCPUs (Intel Xeon).", "BSE@r²SCAN singlet and triplet excitons with their ground state and RPA screening, out of memory (64 atoms, 8 k-points, 133 valence and 47 conduction bands, 2,842 empty bands in the screening, 110 eV screening cutoff): 2 s on 16 vCPUs (AMD EPYC).", "BSE@r²SCAN singlet and triplet excitons with their ground state and RPA screening, out of memory (64 atoms, 8 k-points, 133 valence and 47 conduction bands, 2,842 empty bands in the screening, 110 eV screening cutoff): 7 s on 60 vCPUs (AMD EPYC).", "BSE@G₀W₀@r²SCAN singlet exciton with its quasiparticle energies and ground state (64 atoms, 8 k-points, 70 valence and 12 conduction bands, 2,463 empty bands in the screening, 100 eV screening cutoff): 1.8 h on 32 vCPUs (Intel Xeon).", "r²SCAN+SOC single point with band energies (64 atoms, 8 k-points, with a search for the band edges over many further k-points): 68 s on 16 vCPUs (AMD EPYC).", "Together these used 142 vCPU-hours."]}}